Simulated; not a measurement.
{"formula": "Ta2Ir2InSb", "space_group": "I-42d", "property": "Mössbauer parameters", "of": {"nucleus": "193Ir"}, "method": {"name": "r²SCAN", "program": "dft", "known_error": "These runs use's own PAW data, which differ from the ground state's."}, "notes": ["Spin–orbit coupling is left out, which can move the gradients at and beside Ta, Ir, In and Sb. In our tests it moved some heavy elements' by next to nothing, and Bi's in Bi₂Se₃ by over half.", "Where the asymmetry is near 1, the signs and Vzz's axis say little.", "The remaining notes are on the crystal's structure and ground state.", "In an intermetallic compound, boride, carbide or silicide of a transition metal, the gap in r²SCAN can be too wide as well as too narrow."], "structure": {"cell": {"a": 6.189, "c": 12.402}, "sites": [["Ta", "8c", 0, 0, 0.2462], ["Ir", "8d", 0.2588, 0.25, 0.125], ["In", "4a", 0, 0, 0], ["Sb", "4b", 0, 0, 0.5]], "relaxed_in": "r²SCAN", "starting_structure": "a calculated one from the Open Quantum Materials Database"}, "values": {"sites": {"Ir": {"isomer_shift_mm_per_s": 1.13, "quadrupole_splitting_mm_per_s": 1.43, "Vzz_1e21_V_per_m2": 8.17, "asymmetry": 0.93, "Vzz_axis": "at 34° to its shortest bond (to Sb)"}}}, "ground_state": {"method": "r²SCAN", "program": "dft", "energy_above_hull_meV_per_atom": 0, "magnetic_order": "none"}, "notes_on_the_results": {"notes": ["The parameters are for atoms at rest. Velocities are for the γ ray of 73 keV. The splitting has the sign of eQVzz, for the ground level's tabulated quadrupole moment Q of +751 mb (Stone, IAEA, INDC(NDS)-0833, 2021).", "By Löwdin's projections in the DFT code, Ir's d orbitals hold 8.02 electrons, and dxy + dx²−y² − (dxz + dyz)/2 − dz² is +0.01, with z along the axis of Vzz. These counts move charge from anions to cations, so they compare only between sites with like neighbours, and to about 0.03 electron. A positive imbalance makes Vzz more positive, but uneven p orbitals, which aren't counted, often outweigh it.", "The isomer shift is against Ir metal, from the density at the nucleus by a straight line that is fitted to the measured shifts of 7 sites. So few sites make the known error itself unsure, and five of them are complex ions, which we calculated in salts of our own choice."]}, "run_times": {"this_property": ["r²SCAN single point with electric field gradients (12 atoms, 144 k-points): 43 s on 4 vCPUs (Intel Xeon).", "r²SCAN single point (12 atoms, 144 k-points): 22 s on 4 vCPUs (AMD EPYC).", "Together these used 4.3 vCPU-minutes."]}}